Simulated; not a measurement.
{"formula": "NbIBr3", "space_group": "Immm", "property": "Bader charges", "method": {"name": "r²SCAN+rVV10, with Bader's analysis of the density", "program": "our DFT code", "known_error": "In our tests on over 100 crystals, our DFT code's and VASP's mean charges of an element differed by 0.01 e in the median, and by about 0.3 e at most, in perchlorates, where our DFT code's match a calculation with all the electrons."}, "notes": ["A Bader charge is not an oxidation state: in a salt it's usually smaller, and in an alloy it also counts how the atoms share the space.", "Our own script averages the atoms' charges, and gives any maximum of the density on a bond between two like atoms of a non-metal or metalloid to those atoms.", "The values leave out spin–orbit coupling."], "caution": "The crystal's structure or ground state is in some doubt; see the notes after the results.", "values": {"mean_charges_e": {"Nb": 1.78, "I": -0.4, "Br": -0.46}, "mean_basin_volumes_Å3": {"Nb": 13.6, "I": 40.3, "Br": 33.6}}, "structure": {"cell": {"a": 7.411, "b": 8.531, "c": 9.799}, "sites": [["Nb", "4e", 0.2922, 0, 0], ["I", "4i", 0, 0, 0.1991], ["Br", "4j", 0.5, 0, 0.2106], ["Br", "8n", 0.2575, 0.2876, 0]], "relaxed_in": "r²SCAN+rVV10", "starting_structure": "a calculated one, made by putting other elements into a structure from the Materials Project or the Crystallography Open Database and relaxing it with the learned potential PET-OMat"}, "ground_state": {"method": "r²SCAN+rVV10", "program": "our DFT code", "energy_above_hull_meV_per_atom": 4, "magnetic_order": "none"}, "notes_on_the_results": {"notes": ["The remaining notes are on the crystal's structure and ground state.", "At its size, the gap in r²SCAN+rVV10 is typically 20 to 40% too narrow, by our tests, and can be under half the real one."]}, "run_times": {"this_property": ["Our DFT code, r²SCAN+rVV10 single point with Bader charges (10 atoms, 5×5×5 k-mesh): 40 s on 4 vCPUs (Intel Xeon)."]}}